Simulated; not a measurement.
{"formula": "NiRhCu3", "space_group": "Cc", "property": "Bader charges", "method": {"name": "r²SCAN, with Bader's analysis of the density", "program": "our DFT code", "known_error": "In our tests on over 100 crystals, our DFT code's and VASP's mean charges of an element differed by 0.01 e in the median, and by about 0.3 e at most, in perchlorates, where our DFT code's match a calculation with all the electrons."}, "notes": ["A Bader charge is not an oxidation state: in a salt it's usually smaller, and in an alloy it also counts how the atoms share the space.", "Our own script averages the atoms' charges, and gives any maximum of the density on a bond between two like atoms of a non-metal or metalloid to those atoms.", "Electrons between the atoms, as in an electride, count as an atom's unless the density has a maximum there."], "caution": "The crystal's structure or ground state is in some doubt; see the notes after the results.", "values": {"mean_charges_e": {"Ni": 0.05, "Rh": -0.28, "Cu": 0.08}, "mean_basin_volumes_Å3": {"Ni": 11.1, "Rh": 14.8, "Cu": 11.1}}, "structure": {"cell": {"a": 11.437, "b": 4.431, "c": 4.865, "beta": 106.63}, "sites": [["Ni", "4a", 0, 0.084, 0], ["Rh", "4a", 0.0971, 0.4073, 0.6992], ["Cu", "4a", 0.2027, 0.0858, 0.396], ["Cu", "4a", 0.304, 0.4169, 0.101], ["Cu", "4a", 0.3964, 0.0872, 0.7954]], "relaxed_in": "r²SCAN", "starting_structure": "a calculated one from the Alexandria database"}, "ground_state": {"method": "r²SCAN", "program": "our DFT code", "energy_above_hull_meV_per_atom": 47, "magnetic_order": "ferromagnetic", "kind_of_order_is_decided_in_this_method": false}, "notes_on_the_results": {"notes": ["The remaining notes are on the crystal's structure and ground state.", "The magnetic order is undecided, since the lowest states are too close to rank with confidence. DFT often gives a metal weak moments that the real one lacks, so this one's may not be real."]}, "run_times": {"this_property": ["Our DFT code, r²SCAN single point with Bader charges (10 atoms, 800 k-points, spin-polarised): 2.2 min on 16 vCPUs (AMD EPYC)."]}}